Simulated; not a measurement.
{"formula": "Co2CuGa3", "space_group": "P4/mmm", "property": "altermagnetism and spin splitting", "method": {"name": "r²SCAN", "program": "dft", "known_error": "Its classing of a given order agreed with a second analysis for all 137 antiferromagnets in our tests, so it is as sure as the calculated order and structure."}, "notes": ["The remaining notes are on the crystal's structure and ground state.", "r²SCAN puts the magnetic metals Cr, Fe and Co too low in energy beside many of their compounds, so one that has been made can seem unstable, most of all where that element is among its competing phases.", "r²SCAN can give a metal moments that are too large, or that the real one lacks, and can choose the wrong order."], "caution": "The crystal's structure or ground state is in some doubt; see the notes after the results.", "structure": {"cell": {"a": 2.871, "c": 8.846}, "sites": [["Co", "2g", 0, 0, 0.3379], ["Cu", "1a", 0, 0, 0], ["Ga", "1d", 0.5, 0.5, 0.5], ["Ga", "2h", 0.5, 0.5, 0.1801]], "relaxed_in": "r²SCAN", "starting_structure": "a calculated one from the Alexandria database"}, "values": {"is_altermagnet": false, "largest_spin_moment_within_a_sphere_μB": 0.79}, "ground_state": {"method": "r²SCAN", "program": "dft", "energy_above_hull_meV_per_atom": 58, "magnetic_order": "antiferromagnetic"}, "notes_on_the_results": {"notes": ["In the calculated order, spins are opposed in 1/5 of the Co–Co pairs at 2.87 Å and in half at 4.06 Å. The real crystal's pattern can be another.", "It isn't an altermagnet, since an inversion takes one spin's atoms to the other's, which makes the two spins' bands the same at every k-point. None of the orders that were searched is one.", "The remaining notes are on the crystal's structure and ground state.", "Against the structure on which the magnetic orders were first compared, the lowest one's relaxation strains the crystal by up to 3.4% and shifts atoms by up to 0.04 Å."]}}